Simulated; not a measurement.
{"property": "adsorption energy beyond DFT", "adsorbate": "Mo(CO)6", "adsorbate_name": "hexacarbonylmolybdenum", "adsorbate_formula": "C6MoO6", "surface": "bare cubic TaN(100), distorted", "series": ["Adsorption of the metal carbonyls on bare cubic TaN(100), distorted, changing the metal", "Adsorption of compounds of Mo on bare cubic TaN(100), distorted, changing the ligands", "Adsorption of Mo(CO)6 on the bare (100) faces of cubic nitrides and carbides, changing the compound"], "definition": "The energy of the slab with one adsorbate, less those of the relaxed clean slab and the free adsorbate, so that a negative one means binding. It has no zero-point, thermal or spin–orbit term.", "slab": "The slab was cut from the bulk crystal, with 3 atomic layers. The lowest is held at the bulk's places. The best arrangements from annealing with the learned potential PET-MAD-S were at most 0.01 eV lower in DFT. Its cell has 48 Ta and 48 N, and one adsorbate on one side, which is 0.65 per nm².", "structures": "A value beyond DFT is from single points on r²SCAN+rVV10's lattice and structures, and not at its own minimum. The structure with the adsorbate is the lowest found in which it stays whole, from poses that learned potentials proposed. 2 of its C are each bonded to 2 Ta of the surface; 4 of its O are each bonded to 1 Ta of the surface.", "methods": {"RPA": "Exact exchange and the RPA's correlation on PBEsol's orbitals, with PAW, cutoffs of 570 eV for the orbitals and 200 eV for the response, and the DFT code's own corrections for that cutoff and for the mesh. It takes the whole slab, without spin, in a cell 22 Å high, with a shifted 2×2 mesh, and the free adsorbate in a box. The slab has Fermi–Dirac smearing of 0.1 eV.", "the functionals": "Plane-wave PAW DFT, with a dipole correction and Gaussian smearing of 0.2 eV, extrapolated to none. r²SCAN+rVV10 relaxed the slabs at a cutoff of 570 eV with a Γ-centred 3×3 mesh. rev-vdW-DF2 and vdW-DF2 each relaxed the lowest structure and its references again, with no search of its own (so a looser form may be lower in it) and with the slab scaled to its own lattice, at 510 eV (570 for vdW-DF2). The free adsorbate is in a box, at Γ with 0.01 eV of smearing, relaxed from a conformer that the learned potential OrbMol chose. The DFT code's cutoffs are the middle of a smooth edge, and its single points have its search for lower electronic states. The slab's runs have no spin, and that with the adsorbate was tested for a magnetic state."}, "known_errors": {"beyond DFT": "This sort of face and adsorbate is unchecked against measurements. In tests of convergence alone, a finer mesh or a higher response cutoff moved the RPA by 0.01 eV (1%) on average.", "the functionals": "Against 5 measured energies of small molecules on RuO₂, IrO₂ and TiN, r²SCAN+rVV10 failed our check. It missed them by 0.47 eV on average (41% of their mean), mostly binding too strongly. The other methods' errors in the energies were 31% in rev-vdW-DF2, 17% in vdW-DF2 and 36% in RPBE. None of those adsorbates had Mo. Against the RPA on its own structures, on Cu, Ru, Mo and TiN, r²SCAN+rVV10 bound molecules more strongly by 0.42 eV on average (44%, in 38 cases), and atoms and radicals by 0.45 eV (12%, in 17). rev-vdW-DF2 did so by 21% and 13%. In 70 random cases, two searches that were at least as thorough as this one differed by over 0.05 eV in five (by up to 1.2 eV, or about 50%), and in a sixth only one of them found a minimum with the molecule whole. So a lower structure is missed in a few per cent or more. In 25 cases, 1.3 to 2 times the area moved the energy by 0.02 eV on average (1%), and 0.19 at most. On ten metallic faces two more held layers moved CO's and O's energies by 0.06 eV on average (2%), and by 0.13 at most. "}, "notes": ["Real cubic TaN has vacancies. This perfect, thin slab distorts, which lifts one top N in four and lowers the energy by about 0.17 eV for each top Ta. That pattern is this cell's, not a measured one, and an adsorbate can change it.", "The energies here count from a higher, metastable form."], "doubts": ["Some of these results are doubtful; see the notes after them."], "adsorption_energy_eV": {"RPA": -2.33, "r²SCAN+rVV10": -3.48, "rev-vdW-DF2": -2.85, "vdW-DF2": -1.43}, "agreement": "All the methods agree on the sign.", "structure": {"about": "In Å, from the slab's nearest atom, with z along the outward normal.", "cell_ang": [[12.409, 0.0, 0.0], [0.0, 12.409, 0.0], [0.0, 0.0, 26.0]], "adsorbate": ["Mo -1.55 -0.19 2.68", "C -0.08 1.22 1.62", "O 0.13 2.47 1.83", "C -0.38 0.58 4.15", "O 0.29 1.00 4.97", "C -0.52 -1.85 2.27", "O -0.12 -2.91 1.90", "C -2.59 1.47 2.27", "O -2.99 2.54 1.90", "C -3.02 -1.60 1.62", "O -3.24 -2.84 1.83", "C -2.73 -0.96 4.15", "O -3.40 -1.38 4.97"], "nearest_atoms_of_the_slab": ["Ta 0.00 0.00 0.00", "Ta -3.11 -0.38 0.00", "Ta -0.02 2.84 -0.24", "Ta -3.08 -3.22 -0.24", "Ta -0.05 -3.34 -0.33", "Ta -3.06 2.96 -0.33", "N -1.38 -1.72 -0.35", "N -1.73 1.34 -0.35", "N 1.68 1.39 -0.33", "N -4.79 -1.77 -0.33", "N 1.59 -1.71 -0.21", "N -4.70 1.34 -0.21", "N -1.62 -4.86 0.01", "N -1.49 4.48 0.01", "N 1.58 4.47 -0.20", "N -4.68 -4.84 -0.20", "N -4.68 4.49 -0.15", "N 1.57 -4.87 -0.16", "Ta 3.22 3.00 -0.38", "Ta -6.32 -3.37 -0.38"]}, "notes_on_the_results": {"doubts": ["In the runs for the RPA, the DFT code warned of density in vacuum.", "With the adsorbate, r²SCAN+rVV10 has a magnetic state about 0.04 eV lower, which wasn't taken."]}, "run_times": ["the RPA on PBEsol's orbitals, in the DFT code, 2 runs (96 to 109 atoms): 456 to 485 s each on one H200.", "the RPA on PBEsol's orbitals, for the free adsorbate, in the DFT code (13 atoms): 70 s on one H200."]}